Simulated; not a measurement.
{"formula": "Sr2MgWO6", "space_group": "Fm-3m", "property": "refractive index and optical absorption", "method": {"name": "r²SCAN by independent particles, moved to HSE06's gap, without excitons, local fields, phonons or spin–orbit coupling", "program": "dft", "known_error": "In our tests on 54 crystals with direct gaps over 1.2 eV, it missed the refractive index measured below the gap by 3% on average, while Abbe numbers were about a quarter too high, and absorption near the edge was often only half the measured."}, "notes": ["If p, d or f levels of W form a band edge, spin–orbit coupling mixes them, which can brighten a weak or forbidden transition, though not one that parity forbids.", "The onsets share the error of HSE06's gap. In our tests on 35 oxides of early transition metals to which it gave over 4 eV, HSE06's gap was always wider than the measured one, mostly an edge of absorption, by 1.0 eV on average.", "The remaining notes are on the crystal's structure and ground state.", "A real form can lie above another if it is made at high pressure or temperature. DFT can also misrank two forms, as r²SCAN puts rutile above anatase, and hcp Co above bcc.", "In a wide-gap oxide of Ti, V, Nb, Ta, Mo or W, the gap in r²SCAN is typically 0 to 15% below the measured edge of absorption, by our tests."], "caution": "Some of these results are doubtful; see the notes after them.", "values": {"refractive_index_at_long_wavelengths": 2.04, "electronic_permittivity": 4.17, "refractive_index_at_589_nm": 2.1, "abbe_number": 26, "onset_of_direct_absorption_at_1_per_μm_eV": 4.57, "onset_above_band_gap_eV": 0.24, "onset_of_direct_absorption_at_10_per_μm_eV": 5.01, "direct_absorption_at_589_nm_per_μm": 0, "efficiency_of_an_ideal_solar_cell_0.5_μm_thick_by_direct_absorption_percent": 0.0}, "structure": {"cell": {"a": 7.911}, "sites": [["Sr", "8c", 0.25, 0.25, 0.25], ["Mg", "4a", 0, 0, 0], ["W", "4b", 0.5, 0.5, 0.5], ["O", "24e", 0.2581, 0, 0]], "relaxed_in": "r²SCAN", "starting_structure": "a calculated one from the Materials Project"}, "ground_state": {"method": "r²SCAN", "program": "dft", "energy_above_hull_meV_per_atom": 6, "magnetic_order": "none"}, "notes_on_the_results": {"notes": ["Every transition is moved up by 1.02 eV, which makes the least direct gap 4.41 eV, as in HSE06. The band gap in HSE06 is 4.33 eV, and without phonons nothing is absorbed between the two.", "The transition across r²SCAN's least direct gap, at X, is forbidden or nearly so: its Kane energy 2|p|²/m is under 0.01 eV. The first transition at that point whose mean Kane energy is 1 eV or more lies 0.77 eV higher.", "Up to 11 eV, the mean ε₂, smoothed, has peaks of 8.0 at 5.7 eV and 5.1 at 9.8 eV.", "Spin–orbit coupling, which is left out, narrows the least direct gap by 0.10 eV, and may move the onsets by as much.", "The remaining notes are on the crystal's structure and ground state.", "The crystal lies 6 meV per atom above another structure of this formula, one from the Materials Project in space group I4/m."]}, "run_times": {"this_property": ["HSE06 single point (10 atoms, 4×4×4 k-mesh): 7 s on 16 vCPUs (AMD EPYC).", "r²SCAN single point with independent-particle optics, 2 runs (10 atoms, 5×5×5 k-mesh): 6 s (1 k-point for the optics, 31 empty bands) and 21 s (44 empty bands) on 4 vCPUs (AMD EPYC).", "Together these used 3.7 vCPU-minutes."]}}